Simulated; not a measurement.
{"formula": "CaYRh2Zn", "space_group": "Imm2", "property": "orbital make-up of the electronic states", "method": {"name": "r²SCAN, with Löwdin's projections of the states", "program": "our DFT code", "known_error": "In our tests on 61 crystals, our DFT code and VASP agreed within 0.05 eV on a centre and 1 point on a share nine times in ten, but another choice of orbitals often changes a share by 10 to 60% of itself, and typically moves a centre by 0.1 eV, or by 0.3 for an early metal's d and 0.7 for a metal's p."}, "notes": ["Our DFT code projects the states on free atoms' orbitals, made orthogonal by Löwdin's method, and our own script averages over energy, so counts and shares are approximate.", "A shell's centre is the mean energy of the middle 80% of its filled states, over all its element's atoms, and its marks are the means around their 10% and 90% points. Its count includes its share of the bonds, so a formally empty shell has one too.", "In our tests against measurement (in arXiv:1505.05245 and arXiv:2007.11150), r²SCAN put the d states of Zn and Cd 1.6 to 3.2 eV too high.", "Energies are from the Fermi level, and states are counted down to −12 eV, or −17 for Y 4d and Zn 3d. A shell may have gaps between its marks, so its centre is a mean and needn't be a level. Weight in a distant band can pull a mark far out, and the centre too.", "Densities of states are of both spins, and are converged to about 5%, except beside narrow peaks and in dips. Those at the Fermi level are averaged over about 0.1 eV, so beside a steep edge they take in its tail.", "The rest of the states lies in shells that aren't named, such as most elements' outer s, or in no orbital, as between the atoms. Most metals' empty p shells aren't projected on, so their neighbours' counts and shares take in part of that weight.", "The empty d shell of Ca is projected on for the shares, and not for the counts.", "The d shells of Ca and Y are wide enough to take in part of the neighbours' states, so their weight in the filled states and at the Fermi level can be too high."], "structure": {"cell": {"a": 4.076, "b": 5.818, "c": 8.354}, "sites": [["Ca", "2a", 0, 0, 0], ["Y", "2a", 0, 0, 0.4048], ["Rh", "4d", 0, 0.2647, 0.7061], ["Zn", "2b", 0, 0.5, 0.2073]], "relaxed_in": "r²SCAN", "starting_structure": "a calculated one from the Open Quantum Materials Database"}, "values": {"filled_shells": {"Y 4d": {"electrons_per_atom": 2.0, "centre_eV": -2.28, "lower_mark_eV": -4.2, "upper_mark_eV": -0.5}, "Rh 4d": {"electrons_per_atom": 8.7, "centre_eV": -2.1, "lower_mark_eV": -3.2, "upper_mark_eV": -0.9}, "Zn 3d": {"electrons_per_atom": 10.0, "centre_eV": -7.1, "lower_mark_eV": -7.2, "upper_mark_eV": -7.0}}, "states_at_the_fermi_level_per_eV_per_atom": 0.44, "mean_states_per_eV_per_atom_in_ranges_from_the_fermi_level": {"−1.5 to 0 eV": 0.75, "−0.3 to 0 eV": 0.41, "0 to 0.3 eV": 0.49, "0 to 1.5 eV": 0.55}, "shares_at_the_fermi_level_percent": {"Rh 4d": 31, "Y 4d": 24, "Ca 3d": 9, "Zn 3d": 1, "the rest": 36}, "states_at_the_fermi_level_per_eV_per_atom_of_its_element": {"Ca 3d": 0.2, "Y 4d": 0.52, "Rh 4d": 0.34, "Zn 3d": 0.013}}, "ground_state": {"method": "r²SCAN", "program": "our DFT code", "energy_above_hull_meV_per_atom": 0, "magnetic_order": "none"}, "notes_on_the_results": {"notes": ["Within 1.5 eV of the Fermi level the density of states, per eV and atom and averaged over about 0.1 eV, is highest (1.36) at the lower end of that range. Within 1.5 eV of the Fermi level it is lowest (0.37) at +0.65 eV."]}, "run_times": {"this_property": ["Our DFT code, r²SCAN single point with density of states, 2 runs (5 atoms, 11×11×11 k-mesh, 20×20×20 k-mesh for the density of states): 36 to 48 s each on 16 vCPUs (AMD EPYC).", "Of these, the runs added for the analysis of the shells (methods run: r²SCAN) used 9.6 vCPU-minutes.", "Of these, the runs added for the analysis of the Fermi level (methods run: r²SCAN) used 13 vCPU-minutes.", "A calculation may also rest on runs that weren't added for it."]}}